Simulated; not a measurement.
{"formula": "Rb2Cu4Cm4S9", "space_group": "C2/m", "property": "relaxed structure and formation energy", "method": {"name": "r²SCAN", "program": "dft", "known_error": "On compounds of Pa to Cm in our tests, with or without rVV10, it missed over 50 measured formation enthalpies by 0.07 to 0.08 eV per atom and 147 volumes by 2.2% on average."}, "notes": ["DFT took every step of the relaxation. No distortion of lower symmetry was looked for, except any that an order of spins or orbitals brings, so the crystal may be unstable against one.", "The values with spin–orbit coupling rest on a further run, with no atom moved and the spins started along c. All the others leave it out. With Pa to Cm we haven't tested the coupling's effect on the formation energy against measurement, and it can differ much between functionals and between programs.", "The hull is built from a list of measured and predicted phases of these elements, in the same method. Most of those were relaxed by a learned potential and then loosely by DFT, which in a few left the potential's cell as it was.", "In our tests the cohesive energies of 22 transition metals missed by 0.4 eV per atom on average, and a compound carries its elements' errors in proportion.", "In our tests the cohesive energies of Th to Cm missed by up to 1 eV per atom.", "The density takes Cm's mass number as 247.", "A label such as Cu1 counts that element's sites, in the structure's order.", "Nearly all the compounds of Cm from which the hull is built are copies of like elements' compounds, so a missing competing phase is likelier than usual.", "Curium has no stable isotope, so this crystal is radioactive.", "r²SCAN can choose the wrong magnetic order, or give one to a crystal that really has none."], "structure": {"cell": {"a": 13.99, "b": 4.005, "c": 16.219, "beta": 109.13}, "sites": [["Rb", "4i", 0.0264, 0, 0.7691], ["Cu", "4i", 0.2483, 0, 0.2275], ["Cu", "4i", 0.4332, 0, 0.5406], ["Cm", "4i", 0.2322, 0, 0.6037], ["Cm", "4i", 0.3457, 0, 0.9465], ["S", "2a", 0, 0, 0], ["S", "4i", 0.1359, 0, 0.4263], ["S", "4i", 0.2986, 0, 0.1029], ["S", "4i", 0.3399, 0, 0.7773], ["S", "4i", 0.3928, 0, 0.3758]], "relaxed_in": "r²SCAN", "before_relaxation": {"source": "a guess, made by putting other elements into another crystal's structure, with its cell estimated from like compounds, by learned potentials and a fit to DFT's volumes", "space_group": "P-1", "cell": {"a": 4.027, "b": 7.319, "c": 15.613, "alpha": 93.98, "beta": 97.39, "gamma": 105.89}, "sites": [["Rb", "2i", 0.2528, 0.2862, 0.2309], ["Cu", "2i", 0.0229, 0.2672, 0.7728], ["Cu", "2i", 0.111, 0.6763, 0.542], ["Cm", "2i", 0.3712, 0.1401, 0.6036], ["Cm", "2i", 0.3994, 0.7454, 0.0534], ["S", "1a", 0, 0, 0], ["S", "2i", 0.0148, 0.4084, 0.6241], ["S", "2i", 0.1964, 0.4926, 0.8987], ["S", "2i", 0.2874, 0.1505, 0.4261], ["S", "2i", 0.4392, 0.0957, 0.777]]}}, "values": {"formation_energy_eV_per_atom": -1.564, "energy_above_hull_meV_per_atom": 9, "cohesive_energy_eV_per_atom": 4.66, "band_gap_eV": 1.0, "gap_is_direct": false, "least_direct_gap_eV": 1.24, "density_g_per_cm3": 6.58, "volume_Å3_per_atom": 22.6, "magnetic_order": "antiferromagnetic", "kind_of_order_is_decided_in_this_method": true, "net_moment_μB_per_formula_unit": 0.0, "formation_energy_with_spin_orbit_eV_per_atom": -1.552, "band_gap_with_spin_orbit_eV": 0.93, "dimensions_of_bonding": 3, "is_polar": false, "nearest_neighbours_Å": {"Cu–S": 2.34, "Cm–S": 2.72, "Rb–S": 3.24}, "neighbours": {"Rb": "8 S at 3.24 to 3.88 Å and 3 Cu (2 at 3.72 and 1 at 3.86 Å) [1 more S at 4.34 Å]", "Cu1": "4 S (2 at 2.34, 1 at 2.35 and 1 at 2.59 Å) [CuS₄ tetrahedron, uneven bonds, angles 106 to 118°]", "Cu2": "4 S (2 at 2.36, 1 at 2.37 and 1 at 2.54 Å), 1 Cu at 2.61 Å and 3 Cm (1 at 3.29 and 2 at 3.36 Å) [CuS₄ tetrahedron, angles 106 to 116°]", "Cm1": "6 S (1 at 2.72, 3 at 2.75 and 2 at 2.87 Å) and 5 Cu (1 at 3.29, 2 at 3.33 and 2 at 3.36 Å) [CmS₆ octahedron, angles 87 to 93°]", "Cm2": "6 S at 2.72 to 2.86 Å [CmS₆ octahedron, angles 84 to 96°]", "S1": "4 Cm at 2.86 Å and 2 Rb at 3.88 Å", "S2": "2 Cu at 2.36 Å (116° apart), 3 Cm (1 at 2.75 and 2 at 2.87 Å) and 1 Rb at 3.24 Å", "S3": "1 Cu at 2.35 Å, 3 Cm (2 at 2.77 and 1 at 2.82 Å) and 2 Rb at 3.31 Å", "S4": "2 Cu at 2.34 Å (118° apart), 2 Cm at 2.72 Å and 2 Rb at 3.33 Å", "S5": "3 Cu (1 at 2.37, 1 at 2.54 and 1 at 2.59 Å), 2 Cm at 2.75 Å and 2 Rb at 3.54 Å"}, "lowest_mixture_of_other_formulas": [{"formula": "RbCuCm2S4", "space_group": "Cmcm", "share_of_atoms": 0.632, "formation_energy_eV_per_atom": -1.827, "structure_is_by_analogy": true}, {"formula": "CuCmS2", "space_group": "P2_1/c", "share_of_atoms": 0.21, "formation_energy_eV_per_atom": -1.534, "structure_is_by_analogy": true}, {"formula": "RbCu3S2", "space_group": "P-3m1", "share_of_atoms": 0.158, "formation_energy_eV_per_atom": -0.607, "structure_is_by_analogy": true}], "energy_above_that_mixture_meV_per_atom": 9}, "notes_on_the_results": {"notes": ["The crystal's relaxation began in space group P-1 with 19 atoms in the primitive cell, and ended within 0.03 Å of the higher symmetry of space group C2/m.", "Through its 4 S, Cu1 shares edges with 4 Cm, and corners with 4 Cu (Cu–S–Cu 118 to 151°) and 1 Cm. Through its 4 S, Cu2 shares edges with 1 Cu and 3 Cm, and corners with 4 Cu (Cu–S–Cu 116 to 151°) and 4 Cm. Through its 6 S, Cm1 shares edges with 5 Cu and 4 Cm, and corners with 4 Cu and 1 Cm (Cm–S–Cm 150°). Through its 6 S, Cm2 shares edges with 2 Cu and 5 Cm, and corners with 1 Cu and 3 Cm (Cm–S–Cm 150 to 180°). That count leaves out Rb.", "The formation energy is relative to bcc Rb, fcc Cu, antiferromagnetic distorted double hcp Cm and orthorhombic S₈.", "No other structure of this formula was found to lie lower.", "The relaxed crystal is itself among the listed phases, one built by analogy with a form of Rb₂Gd₄Cu₄S₉.", "The band gap is indirect, from Γ to the zone-boundary point k = (1, 0, 0). The least direct gap lies at the zone-boundary point k = (1, 0, −0.5). Here k is in the reciprocal axes of the conventional cell.", "At its size, the gap in r²SCAN is typically 20 to 40% too narrow, by our tests, and can be under half the real one."]}, "run_times": {"relaxation_and_ground_state": ["r²SCAN single point, 31 runs (spin-polarised): from 18 s (19 atoms, 36 k-points, light settings) to 3.2 min (38 atoms, 20 k-points, light settings) on 16 vCPUs, summing to 42 min.", "r²SCAN relaxation, 3 runs (19 atoms, spin-polarised): from 5.0 min (100 k-points, 2 steps) to 13 min (48 k-points, 9 steps) on 16 vCPUs (Intel Xeon), summing to 24 min.", "r²SCAN single point with band energies, 3 runs (19 atoms, spin-polarised): from 1.9 min (18 k-points, bands at 12 k-points) to 9.7 min (100 k-points, bands at 37 k-points) on 16 vCPUs (Intel Xeon), summing to 18 min.", "r²SCAN+SOC single point with band energies (19 atoms, 18 k-points, bands at 12 k-points): 9.3 min on 16 vCPUs (Intel Xeon).", "Together these used 25 vCPU-hours."]}}